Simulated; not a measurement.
{"formula": "Nb4Co4Si7", "space_group": "I4/mmm", "property": "a calculation that gave no result", "of": {"calculation": "the vibrations' shifts with pressure"}, "method": {"name": "the vibrations' shifts with pressure, for the crystal as relaxed in r²SCAN", "program": "dft"}, "structure": {"cell": {"a": 12.49, "c": 4.948}, "sites": [["Nb", "8h", 0.3659, 0.3659, 0], ["Nb", "8i", 0.1916, 0, 0], ["Co", "16k", 0.1487, 0.6487, 0.25], ["Si", "4e", 0, 0, 0.2508], ["Si", "8h", 0.2092, 0.2092, 0], ["Si", "8i", 0.4054, 0, 0], ["Si", "8j", 0.2007, 0.5, 0]], "relaxed_in": "r²SCAN", "starting_structure": "a calculated one from the Materials Project"}, "ground_state": {"method": "r²SCAN", "program": "dft", "energy_above_hull_meV_per_atom": 0, "magnetic_order": "none"}, "notes_on_the_results": {"notes": ["It was stopped before it finished."]}, "run_times": {"this_calculation": ["r²SCAN relaxation in a fixed cell, 5 runs (30 atoms, 320 k-points): from 44 s (2 steps) to 87 s (4 steps) on 16 vCPUs (Intel Xeon), summing to 4.8 min.", "r²SCAN DFPT Γ-point phonons with their ground state, unfinished (30 atoms, 320 k-points): 5.0 h on 16 vCPUs (Intel Xeon).", "Together these used 81 vCPU-hours."]}}